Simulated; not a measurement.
{"formula": "Fe2Mo3O8", "space_group": "Cmc2_1", "property": "electronic permittivity and Born charges", "method": {"name": "HSE06 perturbation theory, with the ions held, on the structure from r²SCAN+U (U = 2.5 eV on Fe and 2.7 eV on Mo), in its magnetic order", "program": "dft", "known_error": "In our tests of HSE06 on 15 magnetic insulators, beside four in which it gave no value or didn't finish, the electronic permittivity was typically 6% from the measured one, and no crystal's mean error was much over 10%, except in two compounds of Eu, whose values were 20 and 51% too high."}, "notes": ["Tensors have x along a and y in the plane of a and b, and a Born tensor is that of the atom at its site's listed position, with a row for each direction of the field. An element's sites are numbered in the structure's order.", "The structure's stability wasn't tested in HSE06.", "The remaining notes are on the crystal's structure and ground state.", "A U works against bonds between atoms of Mo or W, and favours moments in their place. There are such bonds in this crystal, whose energy above the hull may therefore be much too high, unless the competing phases have them too.", "In our tests on oxides, the gap in r²SCAN with a U missed measured ones by 0.5 eV on average, and was about as often too wide as too narrow.", "r²SCAN+U can choose the wrong magnetic order, or give one to a crystal that really has none.", "With a U, an order of the d orbitals can distort a crystal far more than it really does."], "caution": "Some of these results are doubtful; see the notes after them.", "values": {"electronic_permittivity": 6.16, "refractive_index": 2.48, "principal_refractive_indices": [2.148, 2.63, 2.634], "birefringence": 0.486, "reflectance_below_the_gap": 0.181, "electronic_polarisability_Å3_per_formula_unit": 22.1, "electronic_permittivity_tensor": [[6.94, 0, 0], [0, 6.92, 0], [0, 0, 4.61]], "born_charges_e": [{"site": "Fe1", "mean": 2.69, "tensor": [[2.34, 0, 0], [0, 2.47, 0.38], [0, 0.28, 3.26]]}, {"site": "Fe2", "mean": 2.55, "tensor": [[2.72, 0, 0], [0, 1.91, 0.09], [0, 0.11, 3.02]]}, {"site": "Mo1", "mean": 3.63, "tensor": [[3.78, 0, 0], [0, 4.65, -1.73], [0, -1.03, 2.45]]}, {"site": "Mo2", "mean": 3.57, "tensor": [[4.27, -0.35, 1.12], [-0.38, 3.95, -0.75], [0.9, -0.45, 2.48]]}, {"site": "O1", "mean": -2.73, "tensor": [[-4.16, 0, 0], [0, -1.89, 0.16], [0, 0.14, -2.13]]}, {"site": "O2", "mean": -2.65, "tensor": [[-3.07, 0, 0], [0, -2.79, -0.05], [0, 0.02, -2.1]]}, {"site": "O3", "mean": -1.6, "tensor": [[-1.1, 0, 0], [0, -2.19, -1.3], [0, -0.76, -1.51]]}, {"site": "O4", "mean": -0.65, "tensor": [[-0.33, 0, 0], [0, -0.4, 0.02], [0, -0.01, -1.21]]}, {"site": "O5", "mean": -2.7, "tensor": [[-2.67, 0.9, -0.28], [0.97, -3.48, -0.08], [-0.11, -0.07, -1.95]]}, {"site": "O6", "mean": -1.48, "tensor": [[-1.68, 0.47, -0.82], [0.33, -1.35, 0.42], [-0.5, 0.31, -1.42]]}]}, "measured": ["Measured on Fe2Mo3O8 (P63mc): electronic permittivity 4.7 (in the basal plane, at a low temperature, by infrared reflectivity, on a single crystal).", "Measured on Fe2Mo3O8 (P63mc): electronic permittivity 5 (single crystal, along c, oscillator fit of polarised infrared reflectivity).", "Measured on Fe2Mo3O8 (hexagonal polar, P63mc): electronic permittivity 7.6 (single crystal, in the basal plane, 5 K, infrared reflectivity)."], "structure": {"cell": {"a": 5.778, "b": 10.014, "c": 10.13}, "sites": [["Fe", "4a", 0, 0.1684, 0], ["Fe", "4a", 0, 0.1685, 0.4403], ["Mo", "4a", 0, 0.3548, 0.7371], ["Mo", "8b", 0.2182, 0.4275, 0.2373], ["O", "4a", 0, 0.0152, 0.8528], ["O", "4a", 0, 0.1654, 0.6345], ["O", "4a", 0, 0.3333, 0.1218], ["O", "4a", 0, 0.4996, 0.3775], ["O", "8b", 0.2342, 0.2449, 0.8471], ["O", "8b", 0.2496, 0.0826, 0.1229]], "relaxed_in": "r²SCAN+U (U = 2.5 eV on Fe and 2.7 eV on Mo)", "starting_structure": "a measured one from the Crystallography Open Database"}, "ground_state": {"method": "r²SCAN+U", "program": "dft", "energy_above_hull_meV_per_atom": 94, "magnetic_order": "antiferromagnetic"}, "notes_on_the_results": {"notes": ["The field's k-mesh was a little too coarse. So HSE06's response is corrected by half of the change that PBEsol+U shows from that mesh to a converged one, since HSE06's electronic permittivity changed by about that share in our tests. Uncorrected, the mean electronic permittivity is 6.13.", "PBEsol+U's response was solved in plane waves, with no estimate of the error that its k-mesh leaves.", "HSE06's response is static, so its permittivity and Born charges include any slow rearrangement of the open d shell, which needn't follow a field at the frequency of light.", "The indices and the reflectance, at normal incidence, follow from the electronic permittivity, and the polarisability is by Clausius and Mossotti's relation. A single permittivity is a mean over directions, and the single index and the reflectance follow from the mean electronic permittivity. The principal indices are listed lowest first, and the birefringence is their spread.", "The remaining notes are on the crystal's structure and ground state.", "The crystal's structure is within 0.1 Å of space group P6_3mc.", "The crystal's relaxation began in space group P6_3mc with 26 atoms in the primitive cell, and didn't keep that symmetry.", "Started from a learned potential's guess instead, DFT relaxes the crystal into another form, with space group Cmc2_1 and 12.08 Å³ per atom, which is 5 meV per atom lower, and which the energy above the hull doesn't count."]}, "run_times": {"this_property": ["HSE06 single point (26 atoms, 18 k-points, spin-polarised): 9.6 min on 16 vCPUs (AMD EPYC).", "HSE06 DFPT permittivity and Born charges with their ground state (26 atoms, 18 k-points, spin-polarised): 64 min on 32 vCPUs (AMD EPYC).", "PBEsol+U single point, 2 runs (26 atoms, 32 k-points, spin-polarised): 82 s to 1.9 min each on 4 vCPUs (AMD EPYC).", "PBEsol+U search for the lowest filling of the orbitals (26 atoms, 12 k-points, spin-polarised, light settings): 5.8 min on 4 vCPUs (AMD EPYC).", "PBEsol+U single point (26 atoms, 144 k-points, spin-polarised): 32 s on 16 vCPUs (AMD EPYC).", "PBEsol+U single point with band energies, 3 runs (26 atoms, 144 k-points, spin-polarised): from 33 s (bands at 15 k-points) to 49 s (bands at 74 k-points) on 16 vCPUs (AMD EPYC), summing to 1.9 min.", "PBEsol+U DFPT permittivity and Born charges with their ground state, 2 runs (26 atoms, spin-polarised): 6.6 min (18 k-points) and 23 min (48 k-points) on 16 vCPUs.", "PBEsol+U DFPT permittivity and Born charges with their ground state, with its SCF unconverged (26 atoms, 48 k-points, spin-polarised): 13 min on 16 vCPUs (Intel Xeon).", "Together these used 49 vCPU-hours."]}}